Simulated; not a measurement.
{"formula": "Cu2GeS3", "space_group": "Cc", "property": "point defect", "of": {"defect": "interstitial S"}, "method": {"name": "HSE06 supercell at one k-point, with the atoms held where r²SCAN left them after a search in PBEsol, and corrected for its size", "program": "VASP 6.6.1, with our DFT code for the band gap and the permittivities, and pydefect 0.10.1 for the correction", "known_error": "This sort of defect wasn't checked systematically, but donors' levels deeper than 0.1 eV were 0.3 eV from measured ones on average, and anion vacancies' 0.5 eV."}, "notes": ["Charges from 0 to −2 were calculated, in a supercell of 48 atoms whose images lie 9.8 Å apart. There, at one mean-value k-point, away from Γ, VASP relaxed nine defect structures with PBEsol, and then, with r²SCAN, the best at each charge that the defect held. A relaxation stops, often at its first step in the second functional, once it is predicted to gain under 4 meV more in the first or 8 meV in the second, and that gain is counted. One that runs out of steps may have up to 50 meV left. The size correction (after Kumagai and Oba) uses a static permittivity of 10.9 to 13.5 by axis, from our DFT code's perturbation theory with r²SCAN. That functional gives this crystal a direct gap of only 0.43 eV, so the permittivity is a rough one, from a coarse k-mesh that avoids the points of high symmetry.", "Only its likeliest places were calculated, so a lower one may have been missed. Only the nearest neighbours are listed, so longer bonds may be left out.", "The remaining notes are on the crystal's structure and ground state.", "r²SCAN puts Cu's and Ag's filled d levels too high, so such a compound's gap is typically 0.6 to 1.1 eV too narrow, and can close."], "structure": {"cell": {"a": 6.423, "b": 11.211, "c": 6.443, "beta": 109.05}, "sites": [["Cu", "4a", 0, 0.0848, 0], ["Cu", "4a", 0.0043, 0.2521, 0.4993], ["Ge", "4a", 0.02, 0.4126, 0.0186], ["S", "4a", 0.3796, 0.0824, 0.1328], ["S", "4a", 0.3807, 0.2471, 0.6259], ["S", "4a", 0.384, 0.4155, 0.1243]], "relaxed_in": "r²SCAN", "starting_structure": "a calculated one from the Materials Project"}, "values": {"host_band_gap_eV": 1.19, "stable_charges": [0], "further_charges_may_be_stable": true, "transition_levels": []}, "ground_state": {"method": "r²SCAN", "program": "our DFT code", "energy_above_hull_meV_per_atom": 9, "magnetic_order": "none"}, "notes_on_the_results": {"notes": ["VASP then ran HSE06 on two of the defect's structures and on the perfect cell, with the atoms held. Those are the states that were stable in r²SCAN or might become so, and the hybrid hasn't tested any other charge. The valence-band top is the perfect cell's highest level, moved by r²SCAN's step from its k-point to the true top, and the gap of 1.2 eV is HSE06's by our DFT code.", "The defect is neutral at every Fermi level, with no level found in the gap. No positive state was found to be stable in the gap. No negative state was found to be stable in the gap (though the crossing (0/−2) lies only 0.16 eV inside the conduction band).", "Counting from the valence-band top, the study from r²SCAN's energies, in the same gap, has no level in the gap.", "At a charge of 0, it has 1 S at 2.02 Å and 1 Ge at 2.21 Å, and one S atom has moved 0.8 Å away from it.", "No run was made at a positive charge, since the search stops where PBEsol shows no level of the defect's own for more holes, so such a state isn't ruled out."]}, "run_times": {"this_property": ["Our DFT code, r²SCAN single point (12 atoms, 36 k-points): 11 s on 4 vCPUs (AMD EPYC).", "Our DFT code, HSE06 single point with band energies (12 atoms, 80 k-points, bands at 3 k-points): 2.4 min on 16 vCPUs (AMD EPYC).", "Our DFT code, r²SCAN single point with band energies (12 atoms, 100 k-points, bands at 4 k-points): 19 s on 4 vCPUs (AMD EPYC).", "Our DFT code, r²SCAN DFPT permittivity and Born charges with their ground state (12 atoms, 36 k-points): 2.9 min on 16 vCPUs (AMD EPYC).", "Our DFT code, r²SCAN DFPT Γ-point phonons with their ground state (12 atoms, 36 k-points): 16 min on 16 vCPUs (AMD EPYC).", "pydefect, finite-size charge corrections, 6 runs: 2 to 3 s each on 4 vCPUs (AMD EPYC), summing to 15 s.", "Its runs, timed or not, include those on the perfect crystal, and the semilocal search for the defect's structures."]}}